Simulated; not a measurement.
{"formula": "Cu2ZnGeS4", "space_group": "I-4", "property": "core-level shift in X-ray photoemission", "of": {"line": "S 2p", "reference": "2H-TaS₂, in space group 194"}, "method": {"name": "r²SCAN without spin–orbit coupling, with a core electron taken out of one atom in a supercell of 64 atoms, and the valence electrons relaxed (ΔSCF). Our own script subtracts the reference crystal's result", "program": "VASP 6.6.1, with our DFT code and pydefect 0.10.1 for a charged supercell's images", "known_error": "In our tests on 31 lines of mostly covalent crystals with a gap and no oxygen or halogen, it missed the measured shifts by 0.3 eV on average, usually too high, and by about 0.9 in diamond, AlN and ZnS, while in ionic oxides most shifts were about 1 eV too high."}, "notes": ["The hole leaves the supercell charged. The screening part includes a correction of +0.24 eV for its periodic images, with the electrons' permittivity of 8.2 that our DFT code gives in r²SCAN.", "Counted from the valence band's top, as the known error's measurements of such crystals are too, a shift tells as much of that top as of the atom's charge. Counted from the Fermi level, as most spectra are, the line would lie higher by up to that top's real distance from the conduction band. The top is r²SCAN's, whose error differs between kinds of state, so a small shift between two crystals with unlike tops may be the functional's.", "A positive shift is a higher binding energy than the reference's. The initial-state part is from the level's depth in the ground state, and the screening part is positive where the hole is screened less well than in the reference. Satellites, vibrations and surfaces are left out.", "The level's depth is from the crystal's own cell, and the screening part from two runs of the supercell with the same settings, with the hole and without. There the hole's atom is a species of its own, and the others may have softer PAW files.", "The reference was calculated at its measured structure.", "The remaining notes are on the crystal's structure and ground state.", "r²SCAN puts Cu's and Ag's filled d levels too high, so such a compound's gap is typically 0.6 to 1.1 eV too narrow, and can close."], "structure": {"cell": {"a": 5.308, "c": 10.526}, "sites": [["Cu", "2a", 0, 0, 0], ["Cu", "2c", 0, 0.5, 0.25], ["Zn", "2b", 0, 0, 0.5], ["Ge", "2d", 0, 0.5, 0.75], ["S", "8g", 0.2423, 0.2501, 0.8729]], "relaxed_in": "r²SCAN", "starting_structure": "a calculated one from the Materials Cloud three-dimensional crystals database, as copied in the data set Massive Atomic Diversity"}, "values": {"binding_energy_from_the_valence_band_top_eV": 162.32, "binding_energy_shift_eV": 1.51, "initial_state_part_eV": 1.01, "screening_part_eV": 0.5, "counted_from": "the valence band's top", "reference_counted_from": "the Fermi level"}, "ground_state": {"method": "r²SCAN", "program": "our DFT code", "energy_above_hull_meV_per_atom": 0, "magnetic_order": "none"}, "run_times": {"this_property": ["Our DFT code, r²SCAN DFPT permittivity and Born charges with their ground state (8 atoms, 245 k-points, 245-point k-mesh for the density and further k-points of its own for the field's response): 25 s on 16 vCPUs (AMD EPYC).", "pydefect, image-charge correction: 1 s on 4 vCPUs (Intel Xeon).", "Its runs, timed or not, include those on its reference."]}}